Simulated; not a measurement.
{"formula": "Nb9VO25", "space_group": "I-4", "property": "surface energy and band edges", "of": {"face": "(1 0 1)", "terminations": ["O, with O at 0.17 Å, O at 0.41 Å, O at 0.59 Å and NbO at 0.75 Å beneath it as cut", "O, with O at 0.14 Å and Nb at 0.27 Å beneath it as cut"]}, "method": {"name": "r²SCAN on a slab", "program": "dft"}, "notes": ["The cut breaks 7.8 Nb–O (1.91 to 2.02 Å) bonds per nm², for the two new faces together.", "The slab's two sides differ, so its energy and stress are their means, and any pair of numbers is in the order of the terminations.", "The slab is bare and stoichiometric. A learned potential (PET-OMat) chose its cut.", "The remaining notes are on the crystal's structure and ground state.", "In our tests on thirteen oxides of pentavalent V, the gap in r²SCAN was from 13% narrower than the measured one to 30% wider, and more often wider."], "caution": "Some of these results are doubtful; see the notes after them.", "structure": {"cell": {"a": 15.79, "c": 3.818}, "sites": [["Nb", "2a", 0, 0, 0], ["Nb", "8g", 0.106, 0.2183, 0.0002], ["Nb", "8g", 0.1161, 0.6752, 0.992], ["V", "2c", 0, 0.5, 0.25], ["O", "2b", 0, 0, 0.5], ["O", "8g", 0.012, 0.7204, 0.9924], ["O", "8g", 0.0515, 0.116, 0.0013], ["O", "8g", 0.055, 0.4271, 0.4894], ["O", "8g", 0.112, 0.2513, 0.4979], ["O", "8g", 0.1473, 0.6584, 0.5012], ["O", "8g", 0.1764, 0.783, 0.0076]], "relaxed_in": "r²SCAN", "starting_structure": "a calculated one from the Materials Project", "slab": {"atoms": 175, "thickness_A": 18.6, "surface_cell": {"a": 11.33, "b": 11.33, "gamma": 88.4}}}, "values": {"mean_surface_energy_J_per_m2": null, "ionisation_energy_eV": null, "electron_affinity_eV": null}, "ground_state": {"method": "r²SCAN", "program": "dft", "energy_above_hull_meV_per_atom": 0, "magnetic_order": "none"}, "notes_on_the_results": {"notes": ["As cut, the slab has an electric field inside, from a polar cut or from charge that passes between its sides, and it wasn't relaxed. Another termination of this face needn't have one. Such a field tilts a slab's levels, and makes its energy depend on its thickness. So its figures are unreliable, and none is given as a value."], "on_the_method": {"known_error": "None applies, since it gives no value."}}, "run_times": {"this_property": ["The learned potential PET-OMat, first guess at the structure, which DFT may not use (35 atoms): 14 s on 4 vCPUs (AMD EPYC).", "The learned potential PET-OMat, screening and relaxations of candidate slabs, 7 runs: from 11 s (at most 128 atoms) to 7.9 min (at most 200 atoms, 5 faces) on 16 vCPUs, summing to 33 min.", "r²SCAN relaxation in a fixed cell, 7 runs (cell with vacuum): from 53 s (70 atoms, 10 k-points, 8 steps) to 17 min (175 atoms, 20 k-points, 14 steps) on 16 vCPUs (AMD EPYC), summing to 31 min.", "r²SCAN single point, 21 runs: from 15 s (70 atoms, 4 k-points, cell with vacuum) to 11 min (175 atoms, 25 k-points, cell with vacuum) on 16 vCPUs (AMD EPYC), summing to 53 min.", "r²SCAN single point, 4 runs (35 atoms): from 44 s (28 k-points) to 72 s (48 k-points) on 4 vCPUs (AMD EPYC), summing to 3.9 min.", "r²SCAN single point, 2 runs (210 atoms, 25 k-points, cell with vacuum): 9.2 to 10 min each on 32 vCPUs (AMD EPYC).", "r²SCAN single point with band energies, 2 runs (105 atoms, 12 k-points, bands at 21 k-points, cell with vacuum): 2.8 to 3.5 min each on 16 vCPUs (AMD EPYC).", "r²SCAN single point with band energies (35 atoms, 24 k-points, bands at 1 k-point): 25 s on 4 vCPUs (AMD EPYC).", "HSE06 single point with band energies (35 atoms, 24 k-points, bands at 3 k-points): 2.2 min on 16 vCPUs (Intel Xeon).", "HSE06 single point, 3 runs (cell with vacuum): from 1.8 min (70 atoms, 4 k-points) to 11 min (105 atoms, 6 k-points) on 16 vCPUs (AMD EPYC), summing to 15 min.", "Together these used 48 vCPU-hours.", "These runs were for 8 cuts of its faces together."]}}